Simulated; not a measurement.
{"material": "amorphous La₀.₉Ga₀.₁O₁.₅ on SiGe", "family": "amorphous insulators on silicon, germanium and other cubic channels", "design": {"channel": "SiGe", "host": "La", "guest": "Ga", "share": 0.1, "nitrogen": 0}, "what": "one periodic stack of partly crystallised La₀.₉Ga₀.₁O₁.₅ and SiGe(001), with two interfaces", "formula": "Ga4La38Ge44O79Si44", "method": "A stack is periodic, with two abrupt interfaces on SiGe(001), and has no native oxide, interlayer, hydrogen or fixed charge. The insulator has just enough extra anions to take the electrons of the faces' cut bonds. The channel is an unstrained, ordered cell of eight atoms, and not a random alloy. The insulator was melted and quenched between the faces by the learned potential PET-MAD, with every mass set to 25 u, under restraints that keep the channel whole, its back bonds free of anions, the anions apart and the film unpolarised. Then r²SCAN relaxed it for up to about eight steps at one k-point, with the channel's inner planes held, and lined up the two sides by the potentials at their atoms. The insulator's edges are medians over 6 cells of the glass alone, which PET-MAD quenched and r²SCAN relaxed. They are from PBE0 with 1/ε∞ of exact exchange, in one snapshot of PET-MAD's zero-point and 300 K vibrations. The channel's edges are HSE06's at r²SCAN's lattice, with the valence edge raised as spin–orbit coupling raises r²SCAN's. The code is our DFT code, but for the channel's lattice and spin–orbit shift and the glass's ε∞, which are VASP's.", "check_against_measurements": {"summary": "This method failed its check, against internal photoemission from one group on 12 channels and photoemission from seven groups on silicon. Between channels, a change in the insulator's conduction edge over the channel's valence edge was 0.68 eV off (root mean square), where 0.5 was allowed and predicting no change gives 0.70. A change of insulator was 0.69 eV off for electrons, against 0.64, and 0.87 for holes, against 0.92. Without silica, both were about twice as far off as predicting no change. Against internal photoemission, the conduction edges of insulators other than silica lay 0.5 eV too low on silicon, on average, and 0.5 eV too high on germanium. Barriers for holes were 0.7 eV too high on average, and Al₂O₃'s and HfO₂'s on silicon 0.9 to 2.3 eV too high. Nine of the alloy channels weren't compared, SiGe among them. The channel's gap, which the barrier for electrons subtracts, is unchecked, as are the density, the permittivity and the bonds.", "properties": {}}, "caveats": ["The potential feels no long-range field, and it sets where the ions near the interface end up, and so the interface's dipole. Melting eight pairs again in r²SCAN moved their mean barriers by up to 0.7 eV, and the standard errors leave that out.", "A stack has a gap if r²SCAN gives it over 0.3 eV at its one k-point. The others are averaged in, and the mean is unsound if they are the majority.", "By our own rule, a cell is partly crystallised if its cations' strongest Bragg peak is over half a perfect crystal's. Glassy ones have 0.15 to 0.4 of it, and some lie between.", "The hybrid's gaps of these glasses can miss those of real films by about 2 eV either way. Silica's is 9.9 eV against a measured 8.9 (Afanas'ev and Stesmans, 2000)."], "this_stack": {"electron_barrier_ev": 2.502, "hole_barrier_ev": 1.827, "r2scan_gap_at_one_k_point_ev": 0.558}, "mean_of_all_stacks": {"electron_barrier_ev": 2.172, "hole_barrier_ev": 2.157, "percent_with_a_gap": 90.0}, "partly_crystallised": true, "strongest_bragg_peak_of_the_cations": 0.608, "mean_atom_of_the_channel_faces": {"bonds_to_insulator_anions": 1.938, "bonds_to_insulator_cations": 0.0, "bonds_along_the_face": 0.125, "share_with_under_four_bonds": 0.0}, "largest_force_left_ev_angstrom": 0.206, "quench_ps": 13.8, "structure_from_learned_potential": {"lattice_angstrom": [[11.106, 0.0, 0.0], [0.0, 11.106, 0.0], [0.0, 0.0, 31.782]], "sites_fractional": [["Si", 0.9744, 0.9571, 0.4357], ["Ge", 0.2567, 0.2581, 0.4354], ["Si", 0.0274, 0.51, 0.4374], ["Ge", 0.2466, 0.7144, 0.4349], ["Si", 0.525, 0.0101, 0.4302], ["Ge", 0.7428, 0.2243, 0.4317], ["Si", 0.492, 0.4077, 0.4598], ["Ge", 0.8096, 0.8064, 0.4313], ["Si", 0.1244, 0.3755, 0.3912], ["Ge", 0.3805, 0.1238, 0.392], ["Si", 0.126, 0.8645, 0.3946], ["Ge", 0.4007, 0.6014, 0.3941], ["Si", 0.6112, 0.3721, 0.3973], ["Ge", 0.8918, 0.1146, 0.3918], ["Si", 0.6329, 0.8706, 0.3888], ["Ge", 0.8843, 0.6234, 0.3954], ["Si", 0.0048, 0.2498, 0.3491], ["Ge", 0.2452, 0.998, 0.3509], ["Si", 0.0039, 0.7469, 0.3492], ["Ge", 0.2517, 0.5035, 0.3492], ["Si", 0.5031, 0.2502, 0.3492], ["Ge", 0.7512, 0.0041, 0.3474], ["Si", 0.501, 0.7464, 0.3492], ["Ge", 0.7425, 0.501, 0.3534], ["Si", 0.1223, 0.125, 0.3058], ["Ge", 0.3778, 0.375, 0.3058], ["Si", 0.1223, 0.625, 0.3058], ["Ge", 0.3778, 0.875, 0.3058], ["Si", 0.6223, 0.125, 0.3058], ["Ge", 0.8778, 0.375, 0.3058], ["Si", 0.6223, 0.625, 0.3058], ["Ge", 0.8778, 0.875, 0.3058], ["Si", 0.0027, 0.0, 0.2621], ["Ge", 0.2472, 0.25, 0.2621], ["Si", 0.0027, 0.5, 0.2621], ["Ge", 0.2472, 0.75, 0.2621], ["Si", 0.5027, 0.0, 0.2621], ["Ge", 0.7472, 0.25, 0.2621], ["Si", 0.5027, 0.5, 0.2621], ["Ge", 0.7472, 0.75, 0.2621], ["Si", 0.1223, 0.375, 0.2184], ["Ge", 0.3778, 0.125, 0.2184], ["Si", 0.1223, 0.875, 0.2184], ["Ge", 0.3778, 0.625, 0.2184], ["Si", 0.6223, 0.375, 0.2184], ["Ge", 0.8778, 0.125, 0.2184], ["Si", 0.6223, 0.875, 0.2184], ["Ge", 0.8778, 0.625, 0.2184], ["Si", 0.0027, 0.25, 0.1747], ["Ge", 0.2472, 0.0, 0.1747], ["Si", 0.0027, 0.75, 0.1747], ["Ge", 0.2472, 0.5, 0.1747], ["Si", 0.5027, 0.25, 0.1747], ["Ge", 0.7472, 0.0, 0.1747], ["Si", 0.5027, 0.75, 0.1747], ["Ge", 0.7472, 0.5, 0.1747], ["Si", 0.1223, 0.125, 0.131], ["Ge", 0.3778, 0.375, 0.131], ["Si", 0.1223, 0.625, 0.131], ["Ge", 0.3778, 0.875, 0.131], ["Si", 0.6223, 0.125, 0.131], ["Ge", 0.8778, 0.375, 0.131], ["Si", 0.6223, 0.625, 0.131], ["Ge", 0.8778, 0.875, 0.131], ["Si", 0.0037, 0.0021, 0.0879], ["Ge", 0.247, 0.2518, 0.0869], ["Si", 0.0062, 0.4988, 0.0843], ["Ge", 0.2493, 0.748, 0.0851], ["Si", 0.5044, 0.0004, 0.087], ["Ge", 0.7479, 0.2497, 0.0857], ["Si", 0.4998, 0.5057, 0.0874], ["Ge", 0.7541, 0.7441, 0.0874], ["Si", 0.132, 0.3782, 0.039], ["Ge", 0.3847, 0.1323, 0.0447], ["Si", 0.1223, 0.8802, 0.0441], ["Ge", 0.3909, 0.6356, 0.0393], ["Si", 0.618, 0.381, 0.0447], ["Ge", 0.8923, 0.132, 0.0416], ["Si", 0.6285, 0.8717, 0.0458], ["Ge", 0.8903, 0.6312, 0.0397], ["Si", 0.0433, 0.2324, 0.9941], ["Ge", 0.2432, 0.0181, 0.0028], ["Si", 0.9925, 0.7826, 0.9965], ["Ge", 0.2833, 0.4888, 0.9955], ["Si", 0.4814, 0.2755, 0.0003], ["Ge", 0.7719, 0.9752, 0.0033], ["Si", 0.5388, 0.7457, 0.9957], ["Ge", 0.7295, 0.5242, 0.002], ["La", 0.7644, 0.2368, 0.9568], ["La", 0.1672, 0.4393, 0.6269], ["O", 0.9293, 0.1929, 0.8098], ["O", 0.5661, 0.6905, 0.5461], ["La", 0.0046, 0.2747, 0.8723], ["La", 0.3558, 0.6243, 0.5533], ["O", 0.2239, 0.209, 0.7608], ["O", 0.2207, 0.808, 0.6894], ["O", 0.9702, 0.0396, 0.8812], ["La", 0.265, 0.767, 0.8115], ["O", 0.1299, 0.9853, 0.8123], ["La", 0.7382, 0.4892, 0.8807], ["O", 0.8387, 0.5196, 0.7088], ["O", 0.5069, 0.4722, 0.8777], ["O", 0.8572, 0.3203, 0.6537], ["O", 0.6759, 0.9698, 0.5731], ["O", 0.8699, 0.4729, 0.5628], ["O", 0.8772, 0.8656, 0.9801], ["La", 0.2991, 0.2983, 0.5422], ["O", 0.209, 0.1908, 0.4821], ["Ga", 0.721, 0.6361, 0.7177], ["O", 0.497, 0.1945, 0.8684], ["O", 0.3212, 0.6012, 0.6267], ["O", 0.5632, 0.582, 0.7174], ["O", 0.489, 0.9058, 0.657], ["O", 0.4677, 0.7029, 0.8293], ["O", 0.7154, 0.4212, 0.8121], ["O", 0.3995, 0.1105, 0.5477], ["O", 0.831, 0.9548, 0.8012], ["La", 0.2289, 0.4283, 0.7882], ["O", 0.6388, 0.5369, 0.6172], ["O", 0.0627, 0.7545, 0.9535], ["O", 0.7594, 0.7412, 0.6735], ["O", 0.1916, 0.005, 0.5963], ["La", 0.2468, 0.9504, 0.5242], ["O", 0.271, 0.1039, 0.6827], ["O", 0.7476, 0.7037, 0.8616], ["O", 0.4478, 0.4398, 0.5671], ["O", 0.5418, 0.2044, 0.6542], ["La", 0.16, 0.9755, 0.7327], ["O", 0.7858, 0.2371, 0.4842], ["O", 0.5525, 0.0825, 0.7882], ["La", 0.3908, 0.0726, 0.621], ["O", 0.1293, 0.1211, 0.981], ["O", 0.9715, 0.4529, 0.4792], ["La", 0.7412, 0.1649, 0.6316], ["O", 0.7666, 0.79, 0.4856], ["O", 0.0876, 0.2962, 0.6826], ["O", 0.5288, 0.3069, 0.4942], ["O", 0.1728, 0.5207, 0.5546], ["La", 0.6021, 0.1238, 0.524], ["La", 0.4717, 0.4177, 0.6466], ["Ga", 0.2399, 0.2564, 0.7052], ["O", 0.2495, 0.3088, 0.857], ["O", 0.3434, 0.8301, 0.5704], ["Ga", 0.4175, 0.3397, 0.8617], ["O", 0.1209, 0.6175, 0.4537], ["O", 0.3466, 0.9734, 0.8663], ["O", 0.2679, 0.547, 0.944], ["O", 0.2577, 0.7432, 0.8866], ["La", 0.1006, 0.6029, 0.9007], ["O", 0.5279, 0.5367, 0.4801], ["O", 0.9483, 0.4776, 0.8683], ["La", 0.4319, 0.654, 0.9039], ["O", 0.768, 0.4506, 0.9547], ["O", 0.0979, 0.2849, 0.5772], ["La", 0.1107, 0.6337, 0.7147], ["La", 0.6445, 0.464, 0.5472], ["O", 0.3112, 0.7579, 0.4838], ["O", 0.3508, 0.9144, 0.7606], ["O", 0.4317, 0.3611, 0.8015], ["O", 0.0254, 0.7745, 0.7555], ["O", 0.8323, 0.736, 0.5815], ["La", 0.9311, 0.6503, 0.8101], ["La", 0.0649, 0.1322, 0.6318], ["O", 0.6565, 0.9786, 0.8691], ["La", 0.5538, 0.7497, 0.481], ["La", 0.0016, 0.6153, 0.5337], ["La", 0.1612, 0.9282, 0.8984], ["O", 0.6253, 0.6342, 0.9789], ["O", 0.7214, 0.0212, 0.9525], ["La", 0.9229, 0.2828, 0.5381], ["O", 0.3001, 0.9765, 0.9534], ["O", 0.0, 0.9811, 0.4844], ["La", 0.6254, 0.8466, 0.8098], ["O", 0.7897, 0.2686, 0.8885], ["O", 0.0428, 0.471, 0.7568], ["La", 0.5514, 0.523, 0.7907], ["O", 0.3094, 0.4041, 0.6976], ["O", 0.0804, 0.8062, 0.5501], ["O", 0.5509, 0.2059, 0.9618], ["O", 0.9095, 0.0982, 0.5824], ["La", 0.9165, 0.3343, 0.7257], ["O", 0.6033, 0.8686, 0.7379], ["O", 0.5021, 0.8109, 0.9518], ["La", 0.8316, 0.8987, 0.7226], ["La", 0.4262, 0.7606, 0.7096], ["La", 0.8416, 0.5485, 0.634], ["La", 0.6337, 0.7863, 0.6087], ["La", 0.6974, 0.1674, 0.83], ["O", 0.9816, 0.2797, 0.9509], ["La", 0.3497, 0.1118, 0.813], ["O", 0.3453, 0.3907, 0.4536], ["O", 0.3195, 0.2854, 0.6156], ["O", 0.6334, 0.1029, 0.4435], ["La", 0.8286, 0.8739, 0.8972], ["La", 0.5359, 0.055, 0.7164], ["O", 0.7353, 0.0725, 0.7006], ["Ga", 0.9704, 0.0293, 0.8209], ["O", 0.1538, 0.5902, 0.8285], ["O", 0.997, 0.998, 0.6867], ["O", 0.6976, 0.264, 0.5668], ["O", 0.0527, 0.6171, 0.6415], ["La", 0.4953, 0.0257, 0.9183], ["O", 0.0003, 0.7748, 0.8664], ["O", 0.3855, 0.3656, 0.9814], ["O", 0.4796, 0.9556, 0.4747], ["La", 0.8806, 0.9104, 0.5478], ["O", 0.7545, 0.6988, 0.7704], ["O", 0.2977, 0.6302, 0.7552], ["La", 0.1816, 0.7924, 0.6184]]}, "structure_after_r2scan": {"lattice_angstrom": [[11.106, 0.0, 0.0], [0.0, 11.106, 0.0], [0.0, 0.0, 31.782]], "sites_fractional": [["Si", 0.97, 0.9586, 0.4361], ["Ge", 0.2566, 0.2627, 0.4361], ["Si", 0.0181, 0.5126, 0.4393], ["Ge", 0.2327, 0.7216, 0.4417], ["Si", 0.5169, 0.0133, 0.4309], ["Ge", 0.7374, 0.2231, 0.4332], ["Si", 0.4886, 0.4175, 0.4581], ["Ge", 0.8052, 0.8067, 0.4333], ["Si", 0.1164, 0.3737, 0.3941], ["Ge", 0.3759, 0.1267, 0.3922], ["Si", 0.1226, 0.8667, 0.3939], ["Ge", 0.371, 0.6246, 0.3914], ["Si", 0.6124, 0.3728, 0.396], ["Ge", 0.8875, 0.1158, 0.3919], ["Si", 0.6298, 0.8728, 0.3913], ["Ge", 0.8798, 0.6255, 0.3963], ["Si", 0.0024, 0.2495, 0.3492], ["Ge", 0.2455, 0.9978, 0.3506], ["Si", 0.0019, 0.7447, 0.3495], ["Ge", 0.2435, 0.4952, 0.3497], ["Si", 0.5022, 0.2492, 0.3492], ["Ge", 0.7486, 0.0021, 0.3478], ["Si", 0.5053, 0.7478, 0.3498], ["Ge", 0.7443, 0.5005, 0.3527], ["Si", 0.1223, 0.125, 0.3058], ["Ge", 0.3778, 0.375, 0.3058], ["Si", 0.1223, 0.625, 0.3058], ["Ge", 0.3778, 0.875, 0.3058], ["Si", 0.6223, 0.125, 0.3058], ["Ge", 0.8778, 0.375, 0.3058], ["Si", 0.6223, 0.625, 0.3058], ["Ge", 0.8778, 0.875, 0.3058], ["Si", 0.0027, 0.0, 0.2621], ["Ge", 0.2472, 0.25, 0.2621], ["Si", 0.0027, 0.5, 0.2621], ["Ge", 0.2472, 0.75, 0.2621], ["Si", 0.5027, 0.0, 0.2621], ["Ge", 0.7472, 0.25, 0.2621], ["Si", 0.5027, 0.5, 0.2621], ["Ge", 0.7472, 0.75, 0.2621], ["Si", 0.1223, 0.375, 0.2184], ["Ge", 0.3778, 0.125, 0.2184], ["Si", 0.1223, 0.875, 0.2184], ["Ge", 0.3778, 0.625, 0.2184], ["Si", 0.6223, 0.375, 0.2184], ["Ge", 0.8778, 0.125, 0.2184], ["Si", 0.6223, 0.875, 0.2184], ["Ge", 0.8778, 0.625, 0.2184], ["Si", 0.0027, 0.25, 0.1747], ["Ge", 0.2472, 0.0, 0.1747], ["Si", 0.0027, 0.75, 0.1747], ["Ge", 0.2472, 0.5, 0.1747], ["Si", 0.5027, 0.25, 0.1747], ["Ge", 0.7472, 0.0, 0.1747], ["Si", 0.5027, 0.75, 0.1747], ["Ge", 0.7472, 0.5, 0.1747], ["Si", 0.1223, 0.125, 0.131], ["Ge", 0.3778, 0.375, 0.131], ["Si", 0.1223, 0.625, 0.131], ["Ge", 0.3778, 0.875, 0.131], ["Si", 0.6223, 0.125, 0.131], ["Ge", 0.8778, 0.375, 0.131], ["Si", 0.6223, 0.625, 0.131], ["Ge", 0.8778, 0.875, 0.131], ["Si", 0.0024, 0.0026, 0.0883], ["Ge", 0.2446, 0.2527, 0.0877], ["Si", 0.0026, 0.5002, 0.0856], ["Ge", 0.247, 0.7498, 0.0862], ["Si", 0.5024, 0.0013, 0.0883], ["Ge", 0.7467, 0.2508, 0.0867], ["Si", 0.4982, 0.5066, 0.0878], ["Ge", 0.752, 0.7449, 0.0884], ["Si", 0.1256, 0.3789, 0.0409], ["Ge", 0.3796, 0.1284, 0.0464], ["Si", 0.1197, 0.8786, 0.0446], ["Ge", 0.3844, 0.6357, 0.0409], ["Si", 0.6152, 0.3787, 0.0455], ["Ge", 0.8862, 0.131, 0.0431], ["Si", 0.6262, 0.8738, 0.0478], ["Ge", 0.8832, 0.6288, 0.0411], ["Si", 0.0324, 0.2332, 0.9974], ["Ge", 0.2376, 0.0184, 0.0034], ["Si", 0.9869, 0.7769, 0.9992], ["Ge", 0.276, 0.487, 0.9981], ["Si", 0.476, 0.2703, 0.0029], ["Ge", 0.7692, 0.9758, 0.0051], ["Si", 0.5322, 0.7483, 0.9995], ["Ge", 0.7238, 0.5234, 0.0023], ["La", 0.7503, 0.2429, 0.9568], ["La", 0.1359, 0.4376, 0.6293], ["O", 0.9102, 0.181, 0.8101], ["O", 0.5415, 0.6982, 0.5502], ["La", 0.9931, 0.2689, 0.8748], ["La", 0.3294, 0.6436, 0.5685], ["O", 0.1965, 0.2039, 0.767], ["O", 0.2323, 0.8109, 0.6885], ["O", 0.9694, 0.0397, 0.8817], ["La", 0.274, 0.7667, 0.8138], ["O", 0.1254, 0.9759, 0.8132], ["La", 0.7323, 0.4952, 0.8765], ["O", 0.7818, 0.481, 0.7078], ["O", 0.4867, 0.4656, 0.8842], ["O", 0.8731, 0.3211, 0.6457], ["O", 0.6613, 0.9757, 0.5698], ["O", 0.8446, 0.4929, 0.5634], ["O", 0.876, 0.8663, 0.9835], ["La", 0.2844, 0.3035, 0.5471], ["O", 0.2135, 0.1993, 0.4835], ["Ga", 0.7034, 0.6214, 0.7212], ["O", 0.465, 0.194, 0.8714], ["O", 0.3006, 0.5791, 0.6393], ["O", 0.5411, 0.5841, 0.7177], ["O", 0.5049, 0.9163, 0.6582], ["O", 0.4726, 0.6949, 0.8332], ["O", 0.6732, 0.3965, 0.8158], ["O", 0.3894, 0.1187, 0.5521], ["O", 0.8507, 0.9127, 0.802], ["La", 0.1947, 0.4174, 0.7928], ["O", 0.6206, 0.5492, 0.6196], ["O", 0.0539, 0.734, 0.958], ["O", 0.7504, 0.73, 0.6788], ["O", 0.1711, 0.0275, 0.5962], ["La", 0.2271, 0.9586, 0.5295], ["O", 0.2892, 0.1026, 0.6922], ["O", 0.7436, 0.7123, 0.8662], ["O", 0.4222, 0.451, 0.5703], ["O", 0.5347, 0.2106, 0.6569], ["La", 0.1587, 0.9659, 0.733], ["O", 0.7794, 0.2296, 0.4854], ["O", 0.539, 0.1066, 0.7861], ["La", 0.3742, 0.0669, 0.6244], ["O", 0.1264, 0.1272, 0.986], ["O", 0.9591, 0.4587, 0.481], ["La", 0.7269, 0.1769, 0.6302], ["O", 0.7625, 0.7882, 0.4875], ["O", 0.0793, 0.2755, 0.6884], ["O", 0.52, 0.3219, 0.4943], ["O", 0.1454, 0.5437, 0.5625], ["La", 0.5844, 0.1322, 0.5246], ["La", 0.4479, 0.4245, 0.6527], ["Ga", 0.2317, 0.2501, 0.7116], ["O", 0.2143, 0.3294, 0.8661], ["O", 0.3156, 0.8468, 0.5833], ["Ga", 0.3874, 0.3418, 0.8672], ["O", 0.113, 0.6187, 0.4565], ["O", 0.3444, 0.9609, 0.8653], ["O", 0.2591, 0.5416, 0.9471], ["O", 0.2543, 0.7319, 0.8887], ["La", 0.0948, 0.5952, 0.8997], ["O", 0.5256, 0.551, 0.4734], ["O", 0.939, 0.4723, 0.8672], ["La", 0.4289, 0.6495, 0.9078], ["O", 0.7562, 0.4586, 0.9534], ["O", 0.0833, 0.2954, 0.575], ["La", 0.1423, 0.6228, 0.7148], ["La", 0.6183, 0.4772, 0.5501], ["O", 0.2982, 0.7625, 0.4896], ["O", 0.3525, 0.9144, 0.7626], ["O", 0.3936, 0.3597, 0.8074], ["O", 0.0356, 0.7756, 0.7501], ["O", 0.8278, 0.7581, 0.5857], ["La", 0.9363, 0.6856, 0.8083], ["La", 0.04, 0.1435, 0.6317], ["O", 0.6517, 0.9811, 0.8691], ["La", 0.543, 0.7601, 0.4864], ["La", 0.9795, 0.6312, 0.5352], ["La", 0.1554, 0.9207, 0.8971], ["O", 0.6191, 0.637, 0.9838], ["O", 0.7177, 0.0228, 0.9553], ["La", 0.9018, 0.3007, 0.5405], ["O", 0.2901, 0.9806, 0.9536], ["O", 0.0018, 0.9856, 0.4841], ["La", 0.6282, 0.8391, 0.8125], ["O", 0.7773, 0.2726, 0.8902], ["O", 0.0244, 0.474, 0.752], ["La", 0.5134, 0.5183, 0.7891], ["O", 0.2944, 0.402, 0.7105], ["O", 0.0629, 0.822, 0.5517], ["O", 0.5388, 0.2004, 0.9647], ["O", 0.8901, 0.1089, 0.5809], ["La", 0.9027, 0.3276, 0.7262], ["O", 0.6193, 0.878, 0.7404], ["O", 0.494, 0.8134, 0.9564], ["La", 0.8323, 0.8915, 0.7193], ["La", 0.4329, 0.7718, 0.7098], ["La", 0.8259, 0.5472, 0.6375], ["La", 0.6309, 0.794, 0.6105], ["La", 0.6781, 0.1895, 0.83], ["O", 0.9703, 0.2784, 0.9546], ["La", 0.3426, 0.1073, 0.8121], ["O", 0.3448, 0.4013, 0.4478], ["O", 0.2938, 0.2895, 0.6223], ["O", 0.6248, 0.1062, 0.4439], ["La", 0.8228, 0.8797, 0.8996], ["La", 0.5459, 0.0642, 0.716], ["O", 0.7562, 0.0827, 0.6998], ["Ga", 0.9656, 0.0232, 0.8212], ["O", 0.136, 0.6019, 0.8253], ["O", 0.0123, 0.9586, 0.6737], ["O", 0.6796, 0.2765, 0.5671], ["O", 0.0319, 0.6219, 0.6497], ["La", 0.4866, 0.0235, 0.9169], ["O", 0.0, 0.779, 0.8729], ["O", 0.3765, 0.3642, 0.9864], ["O", 0.4682, 0.9627, 0.4754], ["La", 0.865, 0.9275, 0.5455], ["O", 0.7381, 0.6719, 0.775], ["O", 0.3179, 0.6323, 0.76], ["La", 0.1181, 0.8213, 0.6261]]}, "definitions": "The barrier for holes is the channel's valence edge less the insulator's, and that for electrons is the insulator's conduction edge less the channel's. By our own rule, the glass's valence edge passes over one filled level for every 20 anions, which in oxides usually puts it 0.2 to 0.7 eV under the highest, and with nitrogen can put it further. Its conduction edge passes over up to as many empty levels that are spread over fewer than ten atoms.", "run_times": ["r²SCAN and HSE06 on the channel's crystal in our DFT code (8 atoms): 40 s on 16 vCPUs (AMD EPYC).", "melt, quench and vibrations of the glass with PET-MAD, 6 runs (95 atoms): 1,772 to 2,278 s each on 4 vCPUs (AMD EPYC, Intel Xeon).", "r²SCAN relaxation of the glass in our DFT code, 6 runs (95 atoms): 140 to 1,035 s each on 16 vCPUs (AMD EPYC).", "levels of the glass in our DFT code, once with HSE06 and twice with dielectric-dependent PBE0, 6 runs (95 atoms): 300 to 562 s each on 16 vCPUs (AMD EPYC, Intel Xeon).", "melt and quench of the insulator on the channel with PET-MAD, 10 runs (209 atoms): 500 to 1,359 s each on 16 vCPUs (AMD EPYC, Intel Xeon).", "r²SCAN relaxation of the stack in our DFT code, 10 runs (209 atoms): 167 to 677 s each on 16 vCPUs (AMD EPYC, Intel Xeon)."]}